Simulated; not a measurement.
{"formula": "C4H4N2O10V4Zn", "space_group": "Cmcm", "property": "electric field gradients and quadrupole couplings", "method": {"name": "r²SCAN+rVV10", "program": "dft", "known_error": "In our tests on 74 crystals, none a known magnet or with a U, 83 quadrupole couplings lay typically 10% from the measured ones, but small ones can be far off, and in four salts with nearly degenerate d orbitals Fe's Mössbauer splittings were mostly 1.6 to 3 times too large."}, "notes": ["The gradients are for atoms at rest. Vzz is the tensor's principal value of largest size. A coupling is the size of eQVzz/h, for the isotope's tabulated quadrupole moment Q (Stone, IAEA, INDC(NDS)-0833, 2021). A site's number counts its element's sites in the structure's order.", "The gradients are those of the magnetic state, whose order, uneven filling of the orbitals or slight distortion can give a site a gradient or an asymmetry that the structure's symmetry forbids. Where it makes a site's atoms differ, the largest is given. An NQR line leaves out the hyperfine field of that order, which would split it.", "Our tests had no ²H, and no ¹⁴N in a molecule. Where water or a CH₃, NH₃ or NH₄ group turns, a measured coupling is an average, and can be far smaller.", "The remaining notes are on the crystal's structure and ground state.", "Without a U, the gap in r²SCAN+rVV10 of a compound with moments on an open d shell can be several times too narrow.", "r²SCAN+rVV10 can choose the wrong magnetic order, or give one to a crystal that really has none."], "caution": "The crystal's structure or ground state is in some doubt; see the notes after the results.", "structure": {"cell": {"a": 14.222, "b": 6.898, "c": 11.493}, "sites": [["Zn", "4c", 0, 0.1845, 0.25], ["V", "16h", 0.2111, 0.137, 0.1041], ["C", "8f", 0, 0.2152, 0.6501], ["C", "8f", 0, 0.4157, 0.6509], ["O", "8g", 0.2465, 0.6185, 0.25], ["O", "16h", 0.0996, 0.1847, 0.1192], ["O", "16h", 0.225, 0.1301, 0.5694], ["N", "4c", 0, 0.4859, 0.25], ["N", "4c", 0, 0.8829, 0.25], ["H", "8f", 0, 0.1337, 0.5696], ["H", "8f", 0, 0.5021, 0.5729]], "relaxed_in": "r²SCAN+rVV10", "starting_structure": "a measured one from the Crystallography Open Database"}, "values": {"sites": {"Zn": {"Vzz_1e21_V_per_m2": -4.89, "asymmetry": 0.16, "isotope": "67Zn", "quadrupole_coupling_size_MHz": 14.4, "highest_NQR_line_MHz": 4.31}, "V": {"Vzz_1e21_V_per_m2": 6.39, "asymmetry": 0.39, "Vzz_axis": "towards a neighbouring O", "isotope": "51V", "quadrupole_coupling_size_MHz": 8.03, "highest_NQR_line_MHz": 1.69}, "C1": {"Vzz_1e21_V_per_m2": 3.43, "asymmetry": 0.8}, "C2": {"Vzz_1e21_V_per_m2": 3.0, "asymmetry": 0.78}, "O1": {"Vzz_1e21_V_per_m2": -3.49, "asymmetry": 0.23, "isotope": "17O", "quadrupole_coupling_size_MHz": 2.16, "highest_NQR_line_MHz": 0.641}, "O2": {"Vzz_1e21_V_per_m2": 1.87, "asymmetry": 0.14, "isotope": "17O", "quadrupole_coupling_size_MHz": 1.16, "highest_NQR_line_MHz": 0.347}, "O3": {"Vzz_1e21_V_per_m2": 3.99, "asymmetry": 0.51, "isotope": "17O", "quadrupole_coupling_size_MHz": 2.47, "highest_NQR_line_MHz": 0.707}, "N1": {"Vzz_1e21_V_per_m2": -7.96, "asymmetry": 0.49, "isotope": "14N", "quadrupole_coupling_size_MHz": 3.94, "highest_NQR_line_MHz": 3.43}, "N2": {"Vzz_1e21_V_per_m2": -7.92, "asymmetry": 0.41, "isotope": "14N", "quadrupole_coupling_size_MHz": 3.91, "highest_NQR_line_MHz": 3.34}, "H1": {"Vzz_1e21_V_per_m2": 2.77, "asymmetry": 0.07, "isotope": "2H", "quadrupole_coupling_size_MHz": 0.191, "highest_NQR_line_MHz": 0.147}, "H2": {"Vzz_1e21_V_per_m2": 2.99, "asymmetry": 0.08, "isotope": "2H", "quadrupole_coupling_size_MHz": 0.207, "highest_NQR_line_MHz": 0.159}}}, "ground_state": {"method": "r²SCAN+rVV10", "program": "dft", "energy_above_hull_meV_per_atom": 130, "magnetic_order": "ferromagnetic", "kind_of_order_is_decided_in_this_method": false}, "notes_on_the_results": {"notes": ["By Löwdin's projections, V's d orbitals hold 3.25 electrons, and dxy + dx²−y² − (dxz + dyz)/2 − dz² is +0.13, with z along the axis of Vzz. These counts move charge from anions to cations, so they compare only between sites with like neighbours, and to about 0.03 electron. A positive imbalance makes Vzz more positive, but uneven p orbitals, which aren't counted, often outweigh it.", "The remaining notes are on the crystal's structure and ground state.", "The magnetic order is undecided, since the lowest states are too close to rank with confidence."]}, "run_times": {"this_property": ["r²SCAN+rVV10 single point with electric field gradients (50 atoms, 80 k-points, spin-polarised): 62 s on 16 vCPUs (AMD EPYC).", "r²SCAN+rVV10 single point (50 atoms, 80 k-points, spin-polarised): 67 s on 16 vCPUs (AMD EPYC).", "Together these used 34 vCPU-minutes."]}}